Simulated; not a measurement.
{"formula": "MgRu2Sn", "space_group": "Fm-3m", "property": "orbital make-up of the electronic states", "method": {"name": "r²SCAN, with Löwdin's projections of the states", "program": "our DFT code", "known_error": "In our tests on 61 crystals, our DFT code and VASP agreed within 0.05 eV on a centre and 1 point on a share nine times in ten, but another choice of orbitals often changes a share by 10 to 60% of itself, and typically moves a centre by 0.1 eV, or by 0.3 for an early metal's d and 0.7 for a metal's p."}, "notes": ["Our DFT code projects the states on free atoms' orbitals, made orthogonal by Löwdin's method, and our own script averages over energy, so counts and shares are approximate.", "A shell's centre is the mean energy of the middle 80% of its filled states, over all its element's atoms, and its marks are the means around their 10% and 90% points. Its count includes its share of the bonds, so a formally empty shell has one too.", "Energies are from the Fermi level, and states are counted down to −12 eV, or −17 for Sn 5s and Sn 5p. A shell may have gaps between its marks, so its centre is a mean and needn't be a level. Weight in a distant band can pull a mark far out, and the centre too.", "Densities of states are of both spins, and are converged to about 5%, except beside narrow peaks and in dips. Those at the Fermi level are averaged over about 0.1 eV, so beside a steep edge they take in its tail.", "The rest of the states lies in shells that aren't named, such as most elements' outer s, or in no orbital, as between the atoms. Most metals' empty p shells aren't projected on, so their neighbours' counts and shares take in part of that weight.", "These states are calculated without spin–orbit coupling, which would split Sn 5p."], "caution": "The crystal's structure or ground state is in some doubt; see the notes after the results.", "structure": {"cell": {"a": 6.289}, "sites": [["Mg", "4a", 0, 0, 0], ["Ru", "8c", 0.25, 0.25, 0.25], ["Sn", "4b", 0.5, 0.5, 0.5]], "relaxed_in": "r²SCAN", "starting_structure": "a calculated one from the Open Quantum Materials Database"}, "values": {"filled_shells": {"Ru 4d": {"electrons_per_atom": 7.8, "centre_eV": -1.69, "lower_mark_eV": -3.9, "upper_mark_eV": -0.3}, "Sn 5s": {"electrons_per_atom": 1.3, "centre_eV": -8.19, "lower_mark_eV": -9.2, "upper_mark_eV": -4.8}, "Sn 5p": {"electrons_per_atom": 2.8, "centre_eV": -3.67, "lower_mark_eV": -5.3, "upper_mark_eV": -1.5}}, "states_at_the_fermi_level_per_eV_per_atom": 0.84, "mean_states_per_eV_per_atom_in_ranges_from_the_fermi_level": {"−1.5 to 0 eV": 1.44, "−0.3 to 0 eV": 1.18, "0 to 0.3 eV": 0.68, "0 to 1.5 eV": 0.31}, "shares_at_the_fermi_level_percent": {"Ru 4d": 87, "Sn 5p": 6, "Sn 5s": 1, "the rest": 7}, "states_at_the_fermi_level_per_eV_per_atom_of_its_element": {"Ru 4d": 1.46, "Sn 5s": 0.034, "Sn 5p": 0.19}}, "ground_state": {"method": "r²SCAN", "program": "our DFT code", "energy_above_hull_meV_per_atom": 41, "magnetic_order": "ferromagnetic", "kind_of_order_is_decided_in_this_method": false}, "notes_on_the_results": {"notes": ["Within 1.5 eV of the Fermi level the density of states, per eV and atom and averaged over about 0.1 eV, is highest (1.80) at −0.75 eV. It stays above half of that from −1.68 to −0.03 eV, which reaches beyond those 1.5 eV. Within 1.5 eV of the Fermi level it is lowest (0.15) at +1.25 eV.", "The remaining notes are on the crystal's structure and ground state.", "The magnetic order is undecided, since the lowest states are too close to rank with confidence. DFT often gives a metal weak moments that the real one lacks, so this one's may not be real."]}, "run_times": {"this_property": ["Our DFT code, r²SCAN single point with density of states (4 atoms, 10×10×10 k-mesh, 18×18×18 k-mesh for the density of states, spin-polarised): 24 s on 4 vCPUs (AMD EPYC)."]}}